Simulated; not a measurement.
{"what": "Decomposition of WOCl in the gas", "formula": "WOCl", "about": "The first step by which one uncharged molecule falls into two, in the gas, which competes with atomic layer deposition. Routes of several steps, chains of radicals, reactions between molecules and those on surfaces weren't searched, and any of them can be far faster. The molecule is a precursor, a co-reactant or a possible by-product of a cycle that deposits a conductor, and may never have been made. Formulas show which atoms are joined, and no multiple bonds.", "method": {"program": "Our DFT code, in Gaussian basis sets, with all electrons and scalar relativity (X2C), but for the values that are marked as in plane waves.", "search": "The learned potential OrbMol-v2 searched each species' shapes, conformers and spins. It also ranked the breaking of every bond outside a ring, and the usual eliminations, in which an atom or group moves through a ring of up to six to another that then leaves. It sought the saddles of up to six with low products. DFT followed the loss of each ligand from a metal, and what the potential found likeliest of the rest. Retro-ene steps, those that break two bonds of a ring, and most within one alkyl group weren't searched.", "structures": "The lowest few forms of each low spin, and the saddles, were relaxed in PBE0-D3(BJ), which also gave the harmonic vibrations. That used x2c-TZVPPall on C and H, and the energies' basis on other atoms.", "energies": "Single points on those structures, each with a search for lower electronic states, in x2c-TZVPPall (quadruple zeta from K on) with added diffuse functions, and with no counterpoise correction. Open shells are unrestricted, and so is a singlet where that lowers it. Each species has the spin that is lowest in ωB97M-V, which is the main method, and a saddle has the molecule's. ωB97M(2) is a double hybrid, which can fail badly for a partly filled d shell.", "CCSD(T)": "On restricted Hartree–Fock orbitals, in x2c-TZVPPall, plus MP2's change on going to x2c-QZVPPall with added diffuse functions. Hf to Hg instead have cc-pwCVTZ-PP and cc-pwCVQZ-PP, with core potentials. The valence is correlated, with any shells just under it. It isn't extrapolated to a complete basis.", "ωB97M-V in PySCF": "A repeat in a second code, PySCF, on the same structures, in def2-TZVPPD, which has core potentials beyond Kr and otherwise no relativity.", "plane_waves": "Four functionals that are used on metals' surfaces are shown for comparison, and enter no rate. They are PAW single points on the same structures and spins, with 10 Å or more between periodic images, and cutoffs centred on 510 or 570 eV. RPBE has no dispersion, and optB88-vdW is close kin to rev-vdW-DF2, so their agreement shows little.", "thermal_terms": "An ideal gas of rigid rotors with unscaled harmonic vibrations, in one conformer. The entropy of modes under about 100 cm⁻¹ is damped by Grimme's formula. All the methods share these terms, and the spin–orbit shift.", "charges_and_bond_orders": "Intrinsic charges come from our DFT code's own form of intrinsic atomic orbitals, and bond orders are Wiberg–Mayer indices in similar orbitals.", "rates": "A channel with a saddle has transition-state theory's rate, with no tunnelling. One without is a rough ceiling, as no path was calculated: the equilibrium constant, times the rate at which its products would rejoin at every collision of hard spheres 5 Å across. That ceiling and kT/h cap every channel. A barrier to rejoining, a change of spin or the need to line up can make the real rate lower by powers of ten. Each is then slowed to 100 Pa of N2 by Lindemann and Hinshelwood's formula, with strong collisions and harmonic states. They're forward rates alone, and an error of 10 kJ/mol changes one 8-fold at 300 °C. The shared entropies' error can be tenfold too, and isn't in the spread."}, "check_against_measurements": "On 30 measured transition metals' bond enthalpies (nearly all to F, Cl or methyl, and none of them to Zr or Hf), ωB97M-V is off by a mean of 18 kJ/mol (4.8%), and passes the marks that were set beforehand. Against 5 measured rates of silanes' and aluminium alkyls' eliminations at high pressure, the rates were off by a mean factor of 18.1 in ωB97M-V, 19.8 in PBE0-D3(BJ) and 86.0 in r²SCAN-D4. As free-energy barriers, in ωB97M-V, 8 differences between them of over 0.2 eV (0.68 on average) were 29% off, and 100% had the right sign. So ωB97M-V missed our pass mark (tenfold, with differences under 50% off and 85% right in sign). No transition metal's rate was checked, nor the slowing at low pressure.", "searched": {"starts_of_the_molecule": 18, "channels_ranked_by_the_learned_potential": 2, "saddles_sought": 0, "saddles_that_it_found": 0}, "doubts": ["WO has a degenerate ground state, whose spin–orbit lowering (about 14 kJ/mol to first order) is treated only roughly, and may be off by half or more. Every method shares that error.", "Some of these results are doubtful; see the notes after them."], "channels": [{"reaction": "WOCl → WO + Cl", "how": "a ligand leaves the metal", "products_less_the_molecule": {"enthalpy_at_298_K_kJ_per_mol": {"ωB97M-V": 435.1, "PBE0-D3(BJ)": 462.5, "r²SCAN-D4": 486.9, "ωB97M(2)": 439.8, "CCSD(T)": 423.3, "ωB97M-V in PySCF": 433.1}, "agreement": "They agree on its sign, and span 64 kJ/mol, or 15% of ωB97M-V's.", "the_same_in_plane_waves": {"rev-vdW-DF2": 437.5, "r²SCAN+rVV10": 484.4, "optB88-vdW": 434.2, "RPBE": 431.4}, "spin–orbit_shift_within_those_kJ_per_mol (self-consistent two-component PBE0's)": -3.7, "PBE0-D3(BJ)_entropy_at_298_K_and_1_bar_J_per_mol_K": 91}, "ceiling_on_the_forward_rate_at_300_°C": {"log10_per_s_in_100_Pa_of_N2": {"ωB97M-V": -29.7, "PBE0-D3(BJ)": -32.1, "r²SCAN-D4": -34.3, "ωB97M(2)": -30.1, "CCSD(T)": -28.6}, "in_ωB97M-V": {"at_high_pressure": {"log10_per_s": -25.0, "Arrhenius_energy_kJ_per_mol": 435, "log10_of_the_prefactor_per_s": 14.6}, "log10_of_the_share_of_10_Pa_of_this_reactant_that_this_step_alone_would_split_at_equilibrium": -15.4}}}, {"reaction": "WOCl → WCl + O", "how": "a ligand leaves the metal", "products_less_the_molecule": {"enthalpy_at_298_K_kJ_per_mol": {"ωB97M-V": 712.8, "PBE0-D3(BJ)": 702.7, "r²SCAN-D4": 732.5, "ωB97M(2)": 749.2, "CCSD(T)": 733.7, "ωB97M-V in PySCF": 700.3}, "agreement": "They agree on its sign, and span 49 kJ/mol, or 7% of ωB97M-V's.", "the_same_in_plane_waves": {"rev-vdW-DF2": 783.4, "r²SCAN+rVV10": 733.4, "optB88-vdW": 772.7, "RPBE": 735.8}, "spin–orbit_shift_within_those_kJ_per_mol (self-consistent two-component PBE0's)": 0.2, "PBE0-D3(BJ)_entropy_at_298_K_and_1_bar_J_per_mol_K": 118}, "ceiling_on_the_forward_rate_at_300_°C": {"log10_per_s_in_100_Pa_of_N2": {"ωB97M-V": -54.4, "PBE0-D3(BJ)": -53.5, "r²SCAN-D4": -56.2, "ωB97M(2)": -57.7, "CCSD(T)": -56.3}, "in_ωB97M-V": {"at_high_pressure": {"log10_per_s": -48.7, "Arrhenius_energy_kJ_per_mol": 713, "log10_of_the_prefactor_per_s": 16.2}, "log10_of_the_share_of_10_Pa_of_this_reactant_that_this_step_alone_would_split_at_equilibrium": -27.3}}}], "these_channels_together": {"conditions": "10 Pa of the vapour in 100 Pa of N2. In ωB97M-V at 300 °C the fastest is WOCl → WO + Cl, which has only a ceiling. It's for single molecules, with no oligomer counted.", "fastest_of_them_at_300_°C": "the same in every method", "log10_of_the_ceiling_on_the_forward_rate_per_s": {"100 °C": {"ωB97M-V": -50.6, "PBE0-D3(BJ)": -54.4, "r²SCAN-D4": -57.8, "ωB97M(2)": -51.3, "CCSD(T)": -49.0}, "200 °C": {"ωB97M-V": -37.9, "PBE0-D3(BJ)": -40.9, "r²SCAN-D4": -43.5, "ωB97M(2)": -38.4, "CCSD(T)": -36.6}, "300 °C": {"ωB97M-V": -29.7, "PBE0-D3(BJ)": -32.1, "r²SCAN-D4": -34.3, "ωB97M(2)": -30.1, "CCSD(T)": -28.6}, "400 °C": {"ωB97M-V": -23.9, "PBE0-D3(BJ)": -26.0, "r²SCAN-D4": -27.8, "ωB97M(2)": -24.2, "CCSD(T)": -23.0}}, "spread_across_methods_in_powers_of_ten": {"100 °C": 8.8, "200 °C": 6.9, "300 °C": 5.7, "400 °C": 4.8}, "°C_at_which_the_ceiling_on_the_forward_rate_reaches_0.01_per_s": {"ωB97M-V": "over 800", "PBE0-D3(BJ)": "over 800", "r²SCAN-D4": "over 800", "ωB97M(2)": "over 800", "CCSD(T)": "over 800"}, "°C_at_which_WOCl → WO + Cl_alone_would_split_1%_of_10_Pa_of_its_reactant_at_equilibrium": {"ωB97M-V": "over 800", "PBE0-D3(BJ)": "over 800", "r²SCAN-D4": "over 800", "ωB97M(2)": "over 800", "CCSD(T)": "over 800"}}, "species": [{"species": "WOCl", "spin_in_ωB97M-V": "quartet", "spins_relaxed_in_DFT": ["doublet", "quartet"], "other_low_spins'_electronic_energies_over_it_kJ_per_mol": {"broken-symmetry doublet": {"ωB97M-V": 44.9, "PBE0-D3(BJ)": 54.4, "r²SCAN-D4": 35.9, "ωB97M(2)": 51.5}}, "in_PBE0-D3(BJ)": {"ligands": [{"ligand": "Cl", "count": 1, "distances_Å": {"W–Cl": [2.291]}, "summed_bond_order": 0.81, "intrinsic_charge_e": -0.46}, {"ligand": "O", "count": 1, "distances_Å": {"W–O": [1.682]}, "summed_bond_order": 2.06, "intrinsic_charge_e": -0.53}], "centre's_charge_e": {"intrinsic": 0.99, "Bader": 1.51}, "dipole_moment_D": 1.48, "highest_filled_level_eV": -6.96, "orbital_gap_eV": 3.81, "zero_point_energy_kJ_per_mol": 9.2, "entropy_at_298_K_J_per_mol_K": 309, "atoms_Å": "W 0.000 0.000 0.000; Cl 1.380 1.275 1.311; O -1.481 0.062 -0.794"}}, {"species": "WO", "spin_in_ωB97M-V": "triplet", "spins_relaxed_in_DFT": ["singlet", "triplet", "quintet"], "other_low_spins'_electronic_energies_over_it_kJ_per_mol": {"broken-symmetry singlet": {"ωB97M-V": 38.8, "PBE0-D3(BJ)": 28.7, "r²SCAN-D4": -4.6, "ωB97M(2)": 37.5}}, "in_PBE0-D3(BJ)": {"ligands": [{"ligand": "O", "count": 1, "distances_Å": {"W–O": [1.643]}, "summed_bond_order": 2.37, "intrinsic_charge_e": -0.4}], "centre's_charge_e": {"intrinsic": 0.4, "Bader": 0.81}, "atoms_Å": "W 0.000 0.000 0.000; O 0.322 -0.729 1.436"}}, {"species": "Cl", "spin_in_ωB97M-V": "doublet"}, {"species": "WCl", "spin_in_ωB97M-V": "sextet", "spins_relaxed_in_DFT": ["doublet", "quartet", "sextet"], "other_low_spins'_electronic_energies_over_it_kJ_per_mol": {"broken-symmetry quartet": {"ωB97M-V": 55.9, "PBE0-D3(BJ)": 80.3, "r²SCAN-D4": 69.4, "ωB97M(2)": 68.7}}, "in_PBE0-D3(BJ)": {"ligands": [{"ligand": "Cl", "count": 1, "distances_Å": {"W–Cl": [2.264]}, "summed_bond_order": 1.0, "intrinsic_charge_e": -0.42}], "centre's_charge_e": {"intrinsic": 0.42, "Bader": 0.6}, "atoms_Å": "W 0.000 0.000 0.000; Cl -1.274 0.124 -1.868"}}, {"species": "O", "spin_in_ωB97M-V": "triplet", "other_low_spins'_electronic_energies_over_it_kJ_per_mol": {"broken-symmetry singlet": {"ωB97M-V": 85.8, "PBE0-D3(BJ)": 72.3, "r²SCAN-D4": 61.5, "ωB97M(2)": 87.5}}}], "relaxed_again_in_plane_waves": {"method": "From the same search, relaxed in rev-vdW-DF2 with the spin held, and with vibrations by finite differences. Its entropy is harmonic, at 1 bar, with softer modes raised to 50 cm⁻¹.", "species": [{"species": "WOCl", "in_rev-vdW-DF2": {"spin": "quartet", "entropy_at_298_K_J_per_mol_K": 310, "wavenumbers_cm⁻¹_(imaginary_as_negative)": "124 370 995"}, "other_low_spins'_electronic_energies_over_it_kJ_per_mol": {"doublet": {"rev-vdW-DF2": 37.7, "r²SCAN+rVV10": 34.6, "optB88-vdW": 36.9, "RPBE": 44.5}}}]}, "notes_on_the_results": {"doubts": ["The methods disagree on the spin of WO: the broken-symmetry singlet is lower in r²SCAN-D4. Every value is for the triplet."]}, "run_times": ["search over shapes, conformers and spins, with the learned potential OrbMol-v2, 3 runs (2 to 3 atoms): 10 to 12 s each on 4 vCPUs (Intel Xeon).", "rev-vdW-DF2 relaxations and vibrations in plane waves, in our DFT code (3 atoms): 994 s on 8 vCPUs (AMD EPYC).", "single points in four functionals in plane waves, in our DFT code, 7 runs (1 to 3 atoms): 57 to 276 s each on 8 vCPUs (AMD EPYC).", "PBE0-D3(BJ) relaxations and vibrations, in our DFT code, 5 runs (1 to 3 atoms): 5 to 752 s each on 4 vCPUs (AMD EPYC).", "single points in four functionals, with PBE0's charges and bond orders, in our DFT code, 9 runs (1 to 3 atoms): 4 to 201 s each on 4 vCPUs (AMD EPYC).", "survey of the ways to fall apart, with the learned potential OrbMol-v2 (3 atoms): 17 s on 4 vCPUs (Intel Xeon).", "PBE0 single points without and with spin–orbit coupling, in our DFT code, 5 runs (1 to 3 atoms): 3 to 29 s each on 4 vCPUs (AMD EPYC).", "CCSD(T) in a triple-zeta basis, and MP2 in a quadruple-zeta one, in our DFT code, 2 runs (2 to 3 atoms): 29 to 45 s each on 8 vCPUs (AMD EPYC).", "CCSD(T) in a triple-zeta basis, and MP2 in a quadruple-zeta one, in our DFT code, 3 runs (1 to 2 atoms): 3 to 50 s each on 4 vCPUs (AMD EPYC)."]}